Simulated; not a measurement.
{"series": "dissociative adsorption, as the site changes (reaction: GeH₃CH₃(g) → GeH₂CH₃* + H*; crystal: Ge; face: (001)-2×1; cover of the other sites: none)", "what_changes": "the site", "about": "These values are gathered from the members' own records, and the series may have further members that aren't given here. A pair of members is compared in the methods that have both. The methods disagree on it if two put it in opposite orders, each by more than any stated margin, and it's otherwise too close to tell if one is within that margin. Signs are counted likewise. A percentage is null where the mean size is within the margin. Agreement between methods doesn't show that they're right.", "quantities": [{"quantity": "the barrier from the lowest earlier minimum on the surface to the saddle, in eV", "methods_and_checks": ["Plane-wave PAW DFT on slabs in the DFT code, with no zero-point terms. A learned potential proposed the structures, r²SCAN+rVV10 converged them, and any other method is a single point on those. This sort of step missed our check against measurements. Against 3 measured activation energies of hydrides' and HCl's sticking on Si(001) and Ge(001), with zero-point terms added and the lowest of our mechanisms for each, r²SCAN+rVV10 was off by 0.33 eV on average (98% of their mean size), and too low in each. On the same structures the error was 0.26 eV (77%) in HSE06-D3(BJ), 0.21 eV (62%) in rev-vdW-DF2, 0.19 eV (57%) in RPBE. An apparent activation energy of sticking is only a rough measure of the saddle's energy from the gas. RPBE has no dispersion term, so can put a state that dispersion binds, as it does a large adsorbed molecule, far too high. The methods' agreement is therefore also counted without it."], "members": [{"member": "at neighbouring atoms of two dimers in one row (bare Ge and bare Ge)", "r²SCAN+rVV10": 0.69, "HSE06-D3(BJ)": 0.8, "rev-vdW-DF2": 0.64, "RPBE": 0.5}, {"member": "at the two atoms of one dimer (bare Ge and bare Ge)", "r²SCAN+rVV10": 0.64, "HSE06-D3(BJ)": 0.72, "rev-vdW-DF2": 0.69, "RPBE": 0.56}], "agreement": {"margin": 0.03, "all methods but RPBE": {"on_each_member's_sign": {"agree": 2, "disagree": 0}, "on_each_pair's_order": {"agree": 0, "disagree": 1}}, "all methods": {"on_each_member's_sign": {"agree": 2, "disagree": 0}, "on_each_pair's_order": {"agree": 0, "disagree": 1}}, "HSE06-D3(BJ) against r²SCAN+rVV10": {"on_each_member's_sign": {"agree": 2, "disagree": 0}, "on_each_pair's_order": {"agree": 1, "disagree": 0}, "mean_difference": 0.095, "mean_absolute_difference_as_percent_of_the_mean_size": 14.3, "mean_absolute_difference_in_changes_between_members_as_percent_of_their_mean_size": 60.0}, "rev-vdW-DF2 against r²SCAN+rVV10": {"on_each_member's_sign": {"agree": 2, "disagree": 0}, "on_each_pair's_order": {"agree": 0, "disagree": 1}, "mean_difference": 0.0, "mean_absolute_difference_as_percent_of_the_mean_size": 7.5, "mean_absolute_difference_in_changes_between_members_as_percent_of_their_mean_size": 200.0}, "RPBE against r²SCAN+rVV10": {"on_each_member's_sign": {"agree": 2, "disagree": 0}, "on_each_pair's_order": {"agree": 0, "disagree": 1}, "mean_difference": -0.135, "mean_absolute_difference_as_percent_of_the_mean_size": 20.3, "mean_absolute_difference_in_changes_between_members_as_percent_of_their_mean_size": 220.0}}}, {"quantity": "the largest rise on the whole way from the reactants to the products, any desorption included, in eV", "methods_and_checks": ["Plane-wave PAW DFT on slabs in the DFT code, with no zero-point terms. A learned potential proposed the structures, r²SCAN+rVV10 converged them, and any other method is a single point on those. This sort of step missed our check against measurements. Against 3 measured activation energies of hydrides' and HCl's sticking on Si(001) and Ge(001), with zero-point terms added and the lowest of our mechanisms for each, r²SCAN+rVV10 was off by 0.33 eV on average (98% of their mean size), and too low in each. On the same structures the error was 0.26 eV (77%) in HSE06-D3(BJ), 0.21 eV (62%) in rev-vdW-DF2, 0.19 eV (57%) in RPBE. An apparent activation energy of sticking is only a rough measure of the saddle's energy from the gas. RPBE has no dispersion term, so can put a state that dispersion binds, as it does a large adsorbed molecule, far too high. The methods' agreement is therefore also counted without it."], "members": [{"member": "at neighbouring atoms of two dimers in one row (bare Ge and bare Ge)", "r²SCAN+rVV10": 0.69, "HSE06-D3(BJ)": 0.8, "rev-vdW-DF2": 0.64, "RPBE": 0.67}, {"member": "at the two atoms of one dimer (bare Ge and bare Ge)", "r²SCAN+rVV10": 0.64, "HSE06-D3(BJ)": 0.72, "rev-vdW-DF2": 0.69, "RPBE": 0.72}], "agreement": {"margin": 0.03, "all methods but RPBE": {"on_each_member's_sign": {"agree": 2, "disagree": 0}, "on_each_pair's_order": {"agree": 0, "disagree": 1}}, "all methods": {"on_each_member's_sign": {"agree": 2, "disagree": 0}, "on_each_pair's_order": {"agree": 0, "disagree": 1}}, "HSE06-D3(BJ) against r²SCAN+rVV10": {"on_each_member's_sign": {"agree": 2, "disagree": 0}, "on_each_pair's_order": {"agree": 1, "disagree": 0}, "mean_difference": 0.095, "mean_absolute_difference_as_percent_of_the_mean_size": 14.3, "mean_absolute_difference_in_changes_between_members_as_percent_of_their_mean_size": 60.0}, "rev-vdW-DF2 against r²SCAN+rVV10": {"on_each_member's_sign": {"agree": 2, "disagree": 0}, "on_each_pair's_order": {"agree": 0, "disagree": 1}, "mean_difference": 0.0, "mean_absolute_difference_as_percent_of_the_mean_size": 7.5, "mean_absolute_difference_in_changes_between_members_as_percent_of_their_mean_size": 200.0}, "RPBE against r²SCAN+rVV10": {"on_each_member's_sign": {"agree": 2, "disagree": 0}, "on_each_pair's_order": {"agree": 0, "disagree": 1}, "mean_difference": 0.03, "mean_absolute_difference_as_percent_of_the_mean_size": 7.5, "mean_absolute_difference_in_changes_between_members_as_percent_of_their_mean_size": 200.0}}}, {"quantity": "the saddle's energy from the gas, in eV", "methods_and_checks": ["Plane-wave PAW DFT on slabs in the DFT code, with no zero-point terms. A learned potential proposed the structures, r²SCAN+rVV10 converged them, and any other method is a single point on those. This sort of step missed our check against measurements. Against 3 measured activation energies of hydrides' and HCl's sticking on Si(001) and Ge(001), with zero-point terms added and the lowest of our mechanisms for each, r²SCAN+rVV10 was off by 0.33 eV on average (98% of their mean size), and too low in each. On the same structures the error was 0.26 eV (77%) in HSE06-D3(BJ), 0.21 eV (62%) in rev-vdW-DF2, 0.19 eV (57%) in RPBE. An apparent activation energy of sticking is only a rough measure of the saddle's energy from the gas. RPBE has no dispersion term, so can put a state that dispersion binds, as it does a large adsorbed molecule, far too high. The methods' agreement is therefore also counted without it."], "members": [{"member": "at neighbouring atoms of two dimers in one row (bare Ge and bare Ge)", "r²SCAN+rVV10": 0.12, "HSE06-D3(BJ)": 0.12, "rev-vdW-DF2": 0.19, "RPBE": 0.67}, {"member": "at the two atoms of one dimer (bare Ge and bare Ge)", "r²SCAN+rVV10": 0.07, "HSE06-D3(BJ)": 0.05, "rev-vdW-DF2": 0.24, "RPBE": 0.72}], "agreement": {"margin": 0.03, "all methods but RPBE": {"on_each_member's_sign": {"agree": 2, "disagree": 0}, "on_each_pair's_order": {"agree": 0, "disagree": 1}}, "all methods": {"on_each_member's_sign": {"agree": 2, "disagree": 0}, "on_each_pair's_order": {"agree": 0, "disagree": 1}}, "HSE06-D3(BJ) against r²SCAN+rVV10": {"on_each_member's_sign": {"agree": 2, "disagree": 0}, "on_each_pair's_order": {"agree": 1, "disagree": 0}, "mean_difference": -0.01, "mean_absolute_difference_as_percent_of_the_mean_size": 10.5, "mean_absolute_difference_in_changes_between_members_as_percent_of_their_mean_size": 40.0}, "rev-vdW-DF2 against r²SCAN+rVV10": {"on_each_member's_sign": {"agree": 2, "disagree": 0}, "on_each_pair's_order": {"agree": 0, "disagree": 1}, "mean_difference": 0.12, "mean_absolute_difference_as_percent_of_the_mean_size": 126.3, "mean_absolute_difference_in_changes_between_members_as_percent_of_their_mean_size": 200.0}, "RPBE against r²SCAN+rVV10": {"on_each_member's_sign": {"agree": 2, "disagree": 0}, "on_each_pair's_order": {"agree": 0, "disagree": 1}, "mean_difference": 0.6, "mean_absolute_difference_as_percent_of_the_mean_size": 631.6, "mean_absolute_difference_in_changes_between_members_as_percent_of_their_mean_size": 200.0}}}, {"quantity": "the adsorption energy, in eV", "methods_and_checks": ["Plane-wave PAW DFT on slabs in the DFT code, with no zero-point terms. A learned potential proposed the structures, r²SCAN+rVV10 converged them, and any other method is a single point on those. This sort of step missed our check against measurements. Against 3 measured activation energies of hydrides' and HCl's sticking on Si(001) and Ge(001), with zero-point terms added and the lowest of our mechanisms for each, r²SCAN+rVV10 was off by 0.33 eV on average (98% of their mean size), and too low in each. On the same structures the error was 0.26 eV (77%) in HSE06-D3(BJ), 0.21 eV (62%) in rev-vdW-DF2, 0.19 eV (57%) in RPBE. An apparent activation energy of sticking is only a rough measure of the saddle's energy from the gas. RPBE has no dispersion term, so can put a state that dispersion binds, as it does a large adsorbed molecule, far too high. The methods' agreement is therefore also counted without it."], "members": [{"member": "at neighbouring atoms of two dimers in one row (bare Ge and bare Ge)", "r²SCAN+rVV10": -0.57, "HSE06-D3(BJ)": -0.68, "rev-vdW-DF2": -0.45, "RPBE": 0.17}, {"member": "at the two atoms of one dimer (bare Ge and bare Ge)", "r²SCAN+rVV10": -0.57, "HSE06-D3(BJ)": -0.67, "rev-vdW-DF2": -0.45, "RPBE": 0.16}], "agreement": {"margin": 0.03, "all methods but RPBE": {"on_each_member's_sign": {"agree": 2, "disagree": 0}, "on_each_pair's_order": {"agree": 0, "disagree": 0, "too_close_to_tell": 1}}, "all methods": {"on_each_member's_sign": {"agree": 0, "disagree": 2}, "on_each_pair's_order": {"agree": 0, "disagree": 0, "too_close_to_tell": 1}}, "HSE06-D3(BJ) against r²SCAN+rVV10": {"on_each_member's_sign": {"agree": 2, "disagree": 0}, "on_each_pair's_order": {"agree": 0, "disagree": 0, "too_close_to_tell": 1}, "mean_difference": -0.105, "mean_absolute_difference_as_percent_of_the_mean_size": 18.4, "mean_absolute_difference_in_changes_between_members_as_percent_of_their_mean_size": null}, "rev-vdW-DF2 against r²SCAN+rVV10": {"on_each_member's_sign": {"agree": 2, "disagree": 0}, "on_each_pair's_order": {"agree": 0, "disagree": 0, "too_close_to_tell": 1}, "mean_difference": 0.12, "mean_absolute_difference_as_percent_of_the_mean_size": 21.1, "mean_absolute_difference_in_changes_between_members_as_percent_of_their_mean_size": null}, "RPBE against r²SCAN+rVV10": {"on_each_member's_sign": {"agree": 0, "disagree": 2}, "on_each_pair's_order": {"agree": 0, "disagree": 0, "too_close_to_tell": 1}, "mean_difference": 0.735, "mean_absolute_difference_as_percent_of_the_mean_size": 128.9, "mean_absolute_difference_in_changes_between_members_as_percent_of_their_mean_size": null}}}, {"quantity": "the reaction energy, in eV", "methods_and_checks": ["Plane-wave PAW DFT on slabs in the DFT code, with no zero-point terms. A learned potential proposed the structures, r²SCAN+rVV10 converged them, and any other method is a single point on those. This sort of step missed our check against measurements. Against 3 measured activation energies of hydrides' and HCl's sticking on Si(001) and Ge(001), with zero-point terms added and the lowest of our mechanisms for each, r²SCAN+rVV10 was off by 0.33 eV on average (98% of their mean size), and too low in each. On the same structures the error was 0.26 eV (77%) in HSE06-D3(BJ), 0.21 eV (62%) in rev-vdW-DF2, 0.19 eV (57%) in RPBE. An apparent activation energy of sticking is only a rough measure of the saddle's energy from the gas. RPBE has no dispersion term, so can put a state that dispersion binds, as it does a large adsorbed molecule, far too high. The methods' agreement is therefore also counted without it."], "members": [{"member": "at neighbouring atoms of two dimers in one row (bare Ge and bare Ge)", "note": "In RPBE another of its products lies lower.", "r²SCAN+rVV10": -1.59, "HSE06-D3(BJ)": -1.65, "rev-vdW-DF2": -1.25, "RPBE": -0.73}, {"member": "at the two atoms of one dimer (bare Ge and bare Ge)", "r²SCAN+rVV10": -1.76, "HSE06-D3(BJ)": -1.83, "rev-vdW-DF2": -1.38, "RPBE": -0.93}], "agreement": {"margin": 0.03, "all methods but RPBE": {"on_each_member's_sign": {"agree": 2, "disagree": 0}, "on_each_pair's_order": {"agree": 1, "disagree": 0}}, "all methods": {"on_each_member's_sign": {"agree": 2, "disagree": 0}, "on_each_pair's_order": {"agree": 1, "disagree": 0}}, "HSE06-D3(BJ) against r²SCAN+rVV10": {"on_each_member's_sign": {"agree": 2, "disagree": 0}, "on_each_pair's_order": {"agree": 1, "disagree": 0}, "mean_difference": -0.065, "mean_absolute_difference_as_percent_of_the_mean_size": 3.9, "mean_absolute_difference_in_changes_between_members_as_percent_of_their_mean_size": 5.9}, "rev-vdW-DF2 against r²SCAN+rVV10": {"on_each_member's_sign": {"agree": 2, "disagree": 0}, "on_each_pair's_order": {"agree": 1, "disagree": 0}, "mean_difference": 0.36, "mean_absolute_difference_as_percent_of_the_mean_size": 21.5, "mean_absolute_difference_in_changes_between_members_as_percent_of_their_mean_size": 23.5}, "RPBE against r²SCAN+rVV10": {"on_each_member's_sign": {"agree": 2, "disagree": 0}, "on_each_pair's_order": {"agree": 1, "disagree": 0}, "mean_difference": 0.845, "mean_absolute_difference_as_percent_of_the_mean_size": 50.4, "mean_absolute_difference_in_changes_between_members_as_percent_of_their_mean_size": 17.6}}}]}